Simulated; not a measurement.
{"formula": "W3Te2Se4", "space_group": "P-6m2", "property": "dielectric response", "method": {"name": "r²SCAN perturbation theory for the field, and r²SCAN+rVV10 finite displacements for the vibrations, at 0 K", "program": "dft", "known_error": "In our tests against measurements, in r²SCAN, electronic permittivities over 5, in transition metals' compounds, were typically 16% too high (12 crystals), and static ones under 20 in those compounds were 13% off (10, mostly measured at room temperature)."}, "notes": ["In our tests on crystals that have gaps under 1.5 eV and no Pb or Bi, the electronic permittivity was up to 40% off.", "The indices and the reflectance, at normal incidence, hold well below the gap and above the vibrations, and the polarisability is by Clausius and Mossotti's relation. A single permittivity is a mean over directions, and the single index and the reflectance follow from the mean electronic permittivity. The principal indices are listed lowest first, and the birefringence is their spread.", "Tensors have x along a and y in the plane of a and b, and a Born tensor is that of the atom at its site's listed position, with a row for each direction of the field. An element's sites are numbered in the structure's order.", "The listed frequencies are harmonic, at Γ and transverse, with each degenerate set given once. Stability away from Γ wasn't calculated.", "The values leave out spin–orbit coupling.", "The remaining notes are on the crystal's structure and ground state.", "Without spin–orbit coupling, a narrow gap in r²SCAN+rVV10 of a compound of Sb, Te, Hg or Tl can be too wide as well as too narrow.", "With spin–orbit coupling a gap in r²SCAN+rVV10 is usually too narrow, so it needn't be nearer the real one than the gap without."], "caution": "Some of these results are doubtful; see the notes after them.", "structure": {"cell": {"a": 3.373, "c": 20.91}, "sites": [["W", "1a", 0, 0, 0], ["W", "2h", "1/3", "2/3", 0.3295], ["Te", "2h", "1/3", "2/3", 0.0893], ["Se", "2g", 0, 0, 0.251], ["Se", "2g", 0, 0, 0.4079]], "relaxed_in": "r²SCAN+rVV10", "starting_structure": "a calculated one from the Alexandria database"}, "values": {"static_permittivity": 12.7, "electronic_permittivity": 12.4, "ionic_permittivity": 0.34, "refractive_index": 3.52, "principal_refractive_indices": [2.45, 3.951, 3.951], "birefringence": 1.501, "reflectance_below_the_gap": 0.311, "electronic_polarisability_Å3_per_formula_unit": 38.9, "static_permittivity_tensor": [[16.1, 0, 0], [0, 16.1, 0], [0, 0, 6.04]], "electronic_permittivity_tensor": [[15.6, 0, 0], [0, 15.6, 0], [0, 0, 6.0]], "born_charges_e": [{"site": "W1", "mean": -2.01, "tensor": [[-2.66, 0, 0], [0, -2.66, 0], [0, 0, -0.7]]}, {"site": "W2", "mean": -0.85, "tensor": [[-0.99, 0, 0], [0, -0.99, 0], [0, 0, -0.58]]}, {"site": "Te", "mean": 1.0, "tensor": [[1.33, 0, 0], [0, 1.33, 0], [0, 0, 0.33]]}, {"site": "Se1", "mean": 0.44, "tensor": [[0.5, 0, 0], [0, 0.5, 0], [0, 0, 0.33]]}, {"site": "Se2", "mean": 0.42, "tensor": [[0.5, 0, 0], [0, 0.5, 0], [0, 0, 0.27]]}], "infrared_active_frequencies_cm-1": [30, 172, 202, 242, 250, 252, 301], "permittivity_that_each_adds": [0.0, 0.0, 0.26, 0.06, 0.0, 0.01, 0.01], "other_optical_frequencies_cm-1": [6, 19, 29, 125, 171, 184, 242, 251, 302], "highest_polar_longitudinal_frequency_cm-1": 302}, "ground_state": {"method": "r²SCAN+rVV10", "program": "dft", "energy_above_hull_meV_per_atom": 50, "magnetic_order": "none"}, "notes_on_the_results": {"notes": ["The least direct gap is only 0.81 eV in r²SCAN+rVV10, whose gaps are usually too narrow, so the electronic permittivity and the figures that grow with it may be too large. In our tests r²SCAN's ε∞ was 7% above measurement in GaAs, but 29% in Cu₂O, whose band edge has d states.", "Of the 0.34 that the ions add to the mean permittivity, 0.26 comes from the vibration at 202 cm⁻¹ (kinetic energy 58% W and 42% Te) and 0.06 from that at 242 cm⁻¹ (54% Se and 46% W). The polar vibrations' mean frequency, weighted by what each adds and taken over inverse squares, is 210 cm⁻¹. That leaves out those under 202 cm⁻¹, which together add under 0.01.", "The lowest optical vibration's kinetic energy is 54% W and 46% Se, and the highest one's 54% Se and 46% W.", "The lowest frequency is too near zero to tell whether the crystal would distort, since for such a vibration a real one under 20 cm⁻¹ can't be told from an imaginary one.", "In this method a strain lowers the structure's energy, so it is mechanically unstable, and these values are for it undistorted."]}, "run_times": {"this_property": ["r²SCAN+rVV10 finite-difference Γ-point phonons with their ground state (9 atoms, 162 k-points): 71 s on 16 vCPUs (Intel Xeon).", "r²SCAN DFPT permittivity and Born charges with their ground state (9 atoms, 162 k-points, further k-points of its own for the field's response): 37 s on 16 vCPUs (AMD EPYC).", "Together these used 29 vCPU-minutes."]}}